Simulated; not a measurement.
{"formula": "Ba4Mn3ScO12", "space_group": "R-3m", "property": "Bader charges", "method": {"name": "r²SCAN+U (U = 1.7 eV on Mn), with Bader's analysis of the density", "program": "our DFT code", "known_error": "In our tests on over 100 crystals, our DFT code's and VASP's mean charges of an element differed by 0.01 e in the median, and by about 0.3 e at most, in perchlorates, where our DFT code's match a calculation with all the electrons."}, "notes": ["Sites are numbered by element in the order of the structure's list, and are given only where an element's atoms differ by 0.05 e or more.", "A range is over the atoms of one site, which the magnetic order or its distortion makes unlike.", "A Bader charge is not an oxidation state: in a salt it's usually smaller, and in an alloy it also counts how the atoms share the space.", "Our own script averages the atoms' charges, and gives any maximum of the density on a bond between two like atoms of a non-metal or metalloid to those atoms.", "Electrons between the atoms, as in an electride, count as an atom's unless the density has a maximum there.", "The remaining notes are on the crystal's structure and ground state.", "r²SCAN+U can choose the wrong magnetic order, or give one to a crystal that really has none."], "caution": "The crystal's structure or ground state is in some doubt; see the notes after the results.", "values": {"mean_charges_e": {"Ba": 1.61, "Mn": 1.96, "Sc": 2.09, "O": -1.2}, "charges_of_unlike_sites_e": {"O1": -1.18, "O2": {"from": -1.26, "to": -1.2}}, "mean_basin_volumes_Å3": {"Ba": 21.8, "Mn": 6.5, "Sc": 8.2, "O": 12.6}}, "structure": {"cell": {"a": 5.736, "c": 27.969}, "sites": [["Ba", "6c", 0, 0, 0.2138], ["Ba", "6c", 0, 0, 0.3713], ["Mn", "3a", 0, 0, 0], ["Mn", "6c", 0, 0, 0.0903], ["Sc", "3b", 0, 0, 0.5], ["O", "18h", 0.1467, 0.8533, 0.9568], ["O", "18h", 0.1592, 0.8408, 0.1246]], "relaxed_in": "r²SCAN+U (U = 1.7 eV on Mn)", "starting_structure": "a guess, made by putting other elements into another crystal's structure, and relaxing or resizing it with learned potentials"}, "ground_state": {"method": "r²SCAN+U", "program": "our DFT code", "energy_above_hull_meV_per_atom": 0, "magnetic_order": "antiferromagnetic", "kind_of_order_is_decided_in_this_method": false}, "notes_on_the_results": {"notes": ["The remaining notes are on the crystal's structure and ground state.", "The magnetic order is undecided, since the lowest states are too close to rank with confidence.", "In its magnetic order, a distortion strains the crystal by up to 0.7% and shifts atoms by up to 0.02 Å, which is averaged out in the structure that is given.", "The ground state's Fermi level lies less than 0.1 eV below a gap of about 2.6 eV, with 2 holes between them for every 40 atoms. A functional without exact exchange, or a high symmetry, can spread out a carrier that the real crystal traps.", "The crystal comes out as a metal with its U, which suits insulators: a U favours moments, and an order of charges or orbitals that would open a gap can be missed."]}, "run_times": {"this_property": ["Our DFT code, r²SCAN+U single point with Bader charges (40 atoms, 512 k-points, spin-polarised): 5.5 min on 32 vCPUs (AMD EPYC)."]}}